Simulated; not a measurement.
{"formula": "K2LiGaAs2", "space_group": "Cmce", "property": "refractive index and optical absorption", "method": {"name": "r²SCAN by independent particles, moved to HSE06's gap, without excitons, local fields, phonons or spin–orbit coupling", "program": "dft", "known_error": "In our tests on 54 crystals with direct gaps over 1.2 eV, it missed the refractive index measured below the gap by 3% on average, while Abbe numbers were about a quarter too high, and absorption near the edge was often only half the measured."}, "notes": ["The onsets share the error of HSE06's gap. In our tests on 150 semiconductors to which it gave 1 to 4 eV, HSE06 missed the measured gap by 0.3 eV on average, and was up to about 1 eV too narrow in ionic ones.", "The remaining notes are on the crystal's structure and ground state.", "The gap in r²SCAN is typically 20 to 30% too narrow, by our tests."], "caution": "Some of these results are doubtful; see the notes after them.", "structure": {"cell": {"a": 12.453, "b": 15.299, "c": 6.23}, "sites": [["K", "8e", 0.25, 0.1731, 0.25], ["K", "8f", 0, 0.1716, 0.7184], ["Li", "8d", 0.3798, 0, 0], ["Ga", "8d", 0.1317, 0, 0], ["As", "8e", 0.25, 0.407, 0.25], ["As", "8f", 0, 0.0926, 0.2111]], "relaxed_in": "r²SCAN", "starting_structure": "a measured one from the Crystallography Open Database"}, "values": {"refractive_index_at_long_wavelengths": 2.73, "electronic_permittivity": 7.45, "refractive_index_at_589_nm": 3.27, "refractive_index_at_589_nm_by_polarisation": {"along a": 3.39, "along b": 3.16, "along c": 3.25}, "birefringence_at_long_wavelengths": 0.213, "birefringence_at_589_nm": 0.232, "abbe_number": null, "onset_of_direct_absorption_at_1_per_μm_eV": 1.69, "onset_above_band_gap_eV": 0.15, "onset_of_direct_absorption_at_10_per_μm_eV": 2.4, "direct_absorption_at_589_nm_per_μm": 3.9, "efficiency_of_an_ideal_solar_cell_0.5_μm_thick_by_direct_absorption_percent": 26.3}, "ground_state": {"method": "r²SCAN", "program": "dft", "energy_above_hull_meV_per_atom": 0, "magnetic_order": "none"}, "notes_on_the_results": {"notes": ["Every transition is moved up by 0.23 eV, which makes the least direct gap 1.58 eV, as in HSE06. The band gap in HSE06 is 1.55 eV, and without phonons nothing is absorbed between the two.", "The transition across r²SCAN's least direct gap, at Γ, is allowed: its Kane energy 2|p|²/m is 2.38 eV, as a mean over polarisations (0.00 along a, 0.00 along b and 7.1 along c). Another strong transition lies only 0.11 eV higher, and isn't counted.", "Some polarisation reaches 1 per μm at 1.60 eV, and at 2.10 eV all of them do, a spread of 0.50 eV. By axis, it is first reached at 1.71 eV along a, 2.10 eV along b and 1.60 eV along c.", "Up to 9 eV, the mean ε₂, smoothed, has peaks of 11 at 4.4 eV and 9.8 at 5.3 eV.", "Light of 589 nm lies above the direct gap, so the index there is the real part of a complex one, which we haven't tested and which can change fast with the wavelength. The mean index rises by 0.3873 from 656 to 486 nm, for an Abbe number of 5.9, which doesn't count, since the crystal absorbs at or near those wavelengths.", "Sunlight (AM1.5G) offers 27.4 mA/cm² above the band gap of 1.55 eV, of which a film 500 nm thick on a mirror, with no reflection at its front, absorbs 23.0. With only the radiative loss of a perfect absorber with that gap, a film's efficiency would be 26.3%.", "Spin–orbit coupling, which is left out, narrows the band gap by 0.05 eV, and may move the onsets by as much."]}, "run_times": {"this_property": ["HSE06 single point with band energies (24 atoms, 45 k-points, bands at 2 k-points): 66 s on 32 vCPUs (AMD EPYC).", "r²SCAN single point with independent-particle optics, 2 runs (24 atoms, 32 k-points): 35 s (1 k-point for the optics, 36 empty bands) and 15 min (108 empty bands) on 4 vCPUs (AMD EPYC).", "Together these used 96 vCPU-minutes."]}}